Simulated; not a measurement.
{"formula": "Nb3Mn8Al", "space_group": "Cm", "property": "relaxed structure and formation energy", "method": {"name": "r²SCAN", "program": "dft", "known_error": "On magnetic metals in our tests, it missed measured formation enthalpies by 0.08 eV per atom and volumes by 2% on average. Its competing phases and elements may have used any of our builds. Put on one zero, their energies agreed within 0.13 meV per atom in nine of ten, but about one magnetic run in fifty ended in another state."}, "notes": ["A learned potential took the relaxation's first steps, and DFT finished it. No distortion of lower symmetry was looked for, except any that an order of spins or orbitals brings, so the crystal may be unstable against one.", "The hull is built from a list of measured and predicted phases of these elements, in the same method. Most of those were relaxed by a learned potential and then loosely by DFT, which in a few left the potential's cell as it was.", "In our tests the cohesive energies of 22 transition metals missed by 0.4 eV per atom on average, and a compound carries its elements' errors in proportion.", "The states at the Fermi level are averaged over about 0.1 eV.", "A label such as Nb1 counts that element's sites, in the structure's order.", "The formation energy is relative to bcc Nb, antiferromagnetic δ-Mn (lower in r²SCAN than its usual form) and fcc Al.", "A non-collinear magnetic order, of which none was calculated, may be lower.", "r²SCAN can give a metal moments that are too large, or that the real one lacks, and can choose the wrong order."], "values": {"formation_energy_eV_per_atom": -0.077, "energy_above_hull_meV_per_atom": 28, "cohesive_energy_eV_per_atom": 4.14, "band_gap_eV": 0.0, "states_at_fermi_level_per_eV_per_atom": 0.71, "unenhanced_sommerfeld_coefficient_mJ_per_K2_per_mol_of_atoms": 1.68, "density_g_per_cm3": 7.22, "volume_Å3_per_atom": 14.28, "magnetic_order": "antiferromagnetic", "kind_of_order_is_decided_in_this_method": true, "net_moment_μB_per_formula_unit": 0.0, "dimensions_of_bonding": 3, "is_polar": true, "nearest_neighbours_Å": {"Mn–Mn": 2.38, "Mn–Al": 2.82, "Nb–Mn": 2.82, "Nb–Nb": 2.83}, "neighbours": {"Nb1": "4 Nb (1 at 2.83, 1 at 2.94 and 2 at 3.19 Å) and 12 Mn at 2.85 to 2.97 Å", "Nb2": "12 Mn at 2.82 to 2.95 Å, 1 Nb at 2.83 Å and 3 Al (1 at 2.95 and 2 at 3.13 Å)", "Nb3": "12 Mn at 2.82 to 2.99 Å, 1 Al at 2.89 Å and 3 Nb (1 at 2.94 and 2 at 3.19 Å)", "Mn1 and Mn6": "6 Mn at 2.39 to 2.57 Å, 1 Al at 2.82 to 2.86 Å and 5 Nb at 2.82 to 2.99 Å [icosahedron]", "Mn2": "6 Mn at 2.46 to 2.52 Å and 6 Nb (2 at 2.92, 2 at 2.93 and 2 at 2.97 Å) [icosahedron]", "Mn3": "6 Mn (2 at 2.44, 2 at 2.47 and 2 at 2.49 Å), 3 Al (2 at 2.91 and 1 at 2.94 Å) and 3 Nb at 2.94 Å [icosahedron]", "Mn4 and Mn5": "6 Mn at 2.38 to 2.58 Å, 4 Nb at 2.82 to 2.96 Å and 2 Al at 2.86 to 2.95 Å [icosahedron]", "Al": "12 Mn at 2.82 to 2.95 Å and 4 Nb (1 at 2.89, 1 at 2.95 and 2 at 3.13 Å)"}, "lowest_mixture_of_other_formulas": [{"formula": "Nb2Mn3Al", "space_group": "P6_3/mmc", "share_of_atoms": 0.5, "formation_energy_eV_per_atom": -0.19, "structure_is_from": "Alexandria"}, {"formula": "NbMn2", "space_group": "Ama2", "share_of_atoms": 0.25, "formation_energy_eV_per_atom": -0.037}, {"formula": "Mn", "share_of_atoms": 0.25}], "energy_above_that_mixture_meV_per_atom": 28}, "structure": {"cell": {"a": 8.536, "b": 5.054, "c": 7.943, "beta": 90.34}, "sites": [["Nb", "2a", 0, 0, 0], ["Nb", "2a", 0.0053, 0, 0.6434], ["Nb", "2a", 0.3178, 0, 0.1456], ["Mn", "2a", 0.49, 0, 0.8186], ["Mn", "2a", 0.6586, 0, 0.0706], ["Mn", "2a", 0.6674, 0, 0.5713], ["Mn", "2a", 0.838, 0, 0.3174], ["Mn", "4b", 0.0759, 0.246, 0.328], ["Mn", "4b", 0.2514, 0.2466, 0.8222], ["Al", "2a", 0.3271, 0, 0.5093]], "relaxed_in": "r²SCAN", "before_relaxation": {"source": "a calculated one from the Materials Project", "space_group": "P3m1", "cell": {"a": 4.899, "c": 7.853}, "sites": [["Nb", "1a", 0, 0, 0], ["Nb", "1a", 0, 0, 0.3817], ["Nb", "1b", "1/3", "2/3", 0.5121], ["Mn", "1c", "2/3", "1/3", 0.4365], ["Mn", "1c", "2/3", "1/3", 0.9415], ["Mn", "3d", 0.4964, 0.5036, 0.19], ["Mn", "3d", 0.8345, 0.1655, 0.6927], ["Al", "1b", "1/3", "2/3", 0.8799]]}}, "notes_on_the_results": {"notes": ["The crystal's relaxation began in space group P3m1 with 12 atoms in the primitive cell, and didn't keep that symmetry.", "No other structure of this formula was found to lie lower."]}, "run_times": {"relaxation_and_ground_state": ["The learned potential PET-OMat, first guess at the structure, which DFT may not use (12 atoms): 9 s on 4 vCPUs (AMD EPYC).", "r²SCAN single point, 2 runs (12 atoms, spin-polarised): 96 s (288 k-points, light settings) and 3.2 min (75 k-points) on 4 vCPUs (AMD EPYC).", "r²SCAN single point, 2 runs (12 atoms, spin-polarised, light settings): 1.8 min (320 k-points) and 3.7 min (8×8×8 k-mesh) on 16 vCPUs (AMD EPYC).", "r²SCAN relaxation, 7 runs (spin-polarised): from 31 s (12 atoms, 288 k-points, 7 steps) to 2.2 min (24 atoms, 135 k-points, 7 steps) on 16 vCPUs (AMD EPYC), summing to 9.7 min.", "r²SCAN single point, 20 runs (12 atoms, light settings): from 17 s (320 k-points) to 99 s (320 k-points, spin-polarised) on 4 vCPUs (AMD EPYC), summing to 12 min.", "r²SCAN single point, 51 runs (spin-polarised): from 15 s (12 atoms, 384 k-points, light settings) to 2.2 min (24 atoms, 256 k-points, light settings) on 16 vCPUs (AMD EPYC), summing to 28 min.", "r²SCAN single point, with its SCF unconverged (12 atoms, 320 k-points, spin-polarised, light settings): 6.6 min on 4 vCPUs (AMD EPYC).", "r²SCAN single point with band energies (24 atoms, 280 k-points, bands at 195 k-points, spin-polarised): 3.0 min on 16 vCPUs (AMD EPYC).", "Together these used 14 vCPU-hours."]}}